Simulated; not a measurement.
{"formula": "Hf2ZrSe", "space_group": "Cmcm", "property": "Bader charges", "method": {"name": "r²SCAN, with Bader's analysis of the density", "program": "our DFT code", "known_error": "In our tests on over 100 crystals, our DFT code's and VASP's mean charges of an element differed by 0.01 e in the median, and by about 0.3 e at most, in perchlorates, where our DFT code's match a calculation with all the electrons."}, "notes": ["A Bader charge is not an oxidation state: in a salt it's usually smaller, and in an alloy it also counts how the atoms share the space.", "Our own script averages the atoms' charges, and gives any maximum of the density on a bond between two like atoms of a non-metal or metalloid to those atoms.", "Electrons between the atoms, as in an electride, count as an atom's unless the density has a maximum there.", "The values leave out spin–orbit coupling."], "structure": {"cell": {"a": 3.649, "b": 10.263, "c": 8.649}, "sites": [["Hf", "8f", 0, 0.136, 0.0412], ["Zr", "4c", 0, 0.4428, 0.25], ["Se", "4c", 0, 0.7276, 0.25]], "relaxed_in": "r²SCAN", "starting_structure": "a calculated one from the Alexandria database"}, "values": {"mean_charges_e": {"Hf": 0.36, "Zr": 0.92, "Se": -1.64}, "mean_basin_volumes_Å3": {"Hf": 20.3, "Zr": 18.0, "Se": 22.5}}, "ground_state": {"method": "r²SCAN", "program": "our DFT code", "energy_above_hull_meV_per_atom": 80, "magnetic_order": "none"}, "run_times": {"this_property": ["Our DFT code, r²SCAN single point with Bader charges (8 atoms, 576 k-points): 70 s on 4 vCPUs (Intel Xeon)."]}}